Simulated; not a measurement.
{"formula": "SrTiN2", "space_group": "P4/nmm", "property": "point defect", "of": {"defect": "interstitial H"}, "method": {"name": "r²SCAN supercell at one k-point, searched from several starting structures in PBEsol, corrected for its size, and set against HSE06's band edges", "program": "VASP 6.6.1, with our DFT code for the band edges and the permittivity, and pydefect 0.10.1 for the correction", "known_error": "Hydrogen's levels were 0.07 eV from measured ones on average in eight semiconductors; formation energies were 0.5 eV off for Schottky and Frenkel pairs, nearly all in halides, and a like calculation of neutral oxygen vacancies was 0.8 eV off."}, "notes": ["Charges from +1 to −1 were calculated, in a supercell of 64 atoms whose images lie 10.9 Å apart. There, at one mean-value k-point, away from Γ, VASP relaxed twelve defect structures with PBEsol, and then, with r²SCAN, the best at each charge that the defect held. A relaxation stops, often at its first step in the second functional, once it is predicted to gain under 4 meV more in the first or 8 meV in the second, and that gain is counted. One that runs out of steps may have up to 50 meV left. The size correction (after Kumagai and Oba) uses a static permittivity of 19 to 28 by axis.", "Only its likeliest places were calculated, so a lower one may have been missed. Only the nearest neighbours are listed, so longer bonds may be left out.", "The remaining notes are on the crystal's structure and ground state.", "The gap in r²SCAN is typically 20 to 30% too narrow, by our tests."], "values": {"host_band_gap_eV": 1.96, "stable_charges": [1, 0], "transition_levels": [{"charges": "+1/0", "above_valence_band_eV": 1.95, "below_conduction_band_eV": 0.01, "kind": "shallow donor"}], "formation_energy_with_fermi_level_at_valence_band_top_eV": {"+1": -0.6, "0": 1.35, "-1": 3.56}, "formation_energy_with_fermi_level_in_mid_gap_eV": 0.38, "growth_for_these_energies": {"favours_the_defect": "most", "chemical_potentials_from_elements_at_0_K_eV": {"H": -0.71}, "in_equilibrium_with": ["H₂ gas at 1000 K and 1 bar"]}}, "structure": {"origin_choice": 2, "cell": {"a": 3.879, "c": 7.706}, "sites": [["Sr", "2c", 0.25, 0.25, 0.3382], ["Ti", "2c", 0.25, 0.25, 0.9133], ["N", "2a", 0.75, 0.25, 0], ["N", "2c", 0.25, 0.25, 0.6765]], "relaxed_in": "r²SCAN", "starting_structure": "a calculated one from the Materials Project"}, "ground_state": {"method": "r²SCAN", "program": "our DFT code", "energy_above_hull_meV_per_atom": 0, "magnetic_order": "none"}, "notes_on_the_results": {"notes": ["Aligned by the mean electrostatic potential, HSE06's valence-band top lies 0.46 eV below r²SCAN's, and its conduction-band bottom 0.32 eV above r²SCAN's, whose gap is 1.17 eV with the supercell's settings. Unless it is said below, a deep level stays put while those edges move, so its depth changes by that edge's shift.", "The level (+1/0) is shallow: no deeper state of its electron was found by a search that began in PBEsol, and a hydrogen-like model with a calculated band mass of 0.32 free-electron masses binds it by under 0.01 eV. No negative state was found to be stable in the gap (though the crossing (+1/−1) lies only 0.12 eV inside the conduction band).", "At a charge of +1, it has 1 N at 1.03 Å.", "At a charge of −1 it or the atoms near it can rearrange, but the best such structure that was found misses being stable by 0.25 eV where it comes nearest: it has 4 Sr at 2.23 Å and 4 N at 2.54 Å.", "H₂ is taken as no richer than at 1000 K and 1 bar, and all else is at 0 K. With the Fermi level less than 0.60 eV above the valence-band top its energy is below zero, so it would form until it had pushed the Fermi level back."]}, "run_times": {"this_property": ["Our DFT code, r²SCAN single point (8 atoms, 72 k-points): 4 s on 4 vCPUs (AMD EPYC).", "Our DFT code, HSE06 single point with band energies (8 atoms, 128 k-points, bands at 4 k-points): 36 s on 16 vCPUs (Intel Xeon).", "Our DFT code, r²SCAN single point with band energies (8 atoms, 216 k-points, bands at 4 k-points): 6 s on 4 vCPUs (Intel Xeon 6975P-C).", "Our DFT code, r²SCAN DFPT Γ-point phonons, permittivity and Born charges with their ground state (8 atoms, 192 k-points, further k-points of its own for the field's response): 53 s on 4 vCPUs (Intel Xeon 6975P-C).", "pydefect, finite-size charge corrections, 12 runs: 2 to 3 s each on 4 vCPUs (AMD EPYC), summing to 25 s.", "Its runs, timed or not, include those on the perfect crystal, and any on an element, but not those behind its hull of competing phases."]}}